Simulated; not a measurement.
{"formula": "SmOF", "space_group": "R-3m", "property": "point defect", "of": {"defect": "interstitial H"}, "method": {"name": "r²SCAN supercell at one k-point, searched from several starting structures in PBEsol, relaxed in VASP, given its energies by single points in our DFT code, corrected for its size, and set against HSE06's band edges", "program": "VASP 6.6.1 for the supercells' structures, with our DFT code for their energies, our DFT code for the band edges and the permittivity, and pydefect 0.10.1 for the correction", "known_error": "Hydrogen's levels were 0.07 eV from measured ones on average in eight semiconductors, though in wide gaps it came out deep where a shallow state is also seen; formation energies were 0.5 eV off for Schottky and Frenkel pairs, nearly all in halides, and a like calculation of neutral oxygen vacancies was 0.8 eV off. All those tests but the oxygen vacancies' had VASP's energies for the supercells, and not our DFT code's. The cells weren't relaxed again in our DFT code, which would usually change the energies only slightly."}, "notes": ["Charges from +1 to −1 were calculated, in a supercell of 66 atoms whose images lie 10.3 Å apart. There, at one mean-value k-point, away from Γ, VASP relaxed eleven defect structures with PBEsol, and then, with r²SCAN, the best at each charge that the defect held. A relaxation stops, often at its first step in the second functional, once it is predicted to gain under 4 meV more in the first or 8 meV in the second, and that gain is counted. One that runs out of steps may have up to 50 meV left. The size correction (after Kumagai and Oba) uses a static permittivity of 11.7 to 12.7 by axis.", "Aligned by the mean electrostatic potential, HSE06's valence-band top lies 0.71 eV below r²SCAN's, and its conduction-band bottom 0.40 eV above r²SCAN's, whose gap is 5.13 eV with the supercell's settings. The 4f electrons of Sm are held in the core, so any band edge, level or trapping that they would bring is left out. Unless it is said below, a deep level stays put while those edges move, so its depth changes by that edge's shift.", "The competing phases have Sm only as trivalent, so a real phase with another valence could raise the defect's least cost.", "Only its likeliest places were calculated, so a lower one may have been missed. Only the nearest neighbours are listed, so longer bonds may be left out. HSE06 often makes so wide a gap too narrow, by a few tenths of an eV or, in the widest, by over 2 eV, so levels may lie further from one edge or both than is given, and one just inside the true gap may be missed. The edges' error also passes into the formation energies of charged states, and of those with a shallow or localised carrier.", "The remaining notes are on the crystal's structure and ground state.", "Sm is calculated as trivalent, with its 4f electrons held in the core, so their moment and levels are left out. Its PAW file is pslibrary's, regenerated with an added f projector that was set by agreement with VASP.", "Sm's empty 4f level may really lie below the conduction band, and narrow the gap.", "The gap in r²SCAN is usually too narrow, unless a real 4f level lies inside it."], "structure": {"cell": {"a": 3.898, "c": 19.401}, "sites": [["Sm", "6c", 0, 0, 0.2419], ["O", "6c", 0, 0, 0.1215], ["F", "6c", 0, 0, 0.3697]], "relaxed_in": "r²SCAN", "starting_structure": "a calculated one from the Materials Project"}, "values": {"host_band_gap_eV": 6.24, "stable_charges": [1, -1], "transition_levels": [{"charges": "+1/-1", "above_valence_band_eV": 3.66, "below_conduction_band_eV": 2.58}], "formation_energy_with_fermi_level_at_valence_band_top_eV": {"+1": -1.77, "-1": 5.54}, "formation_energy_with_fermi_level_in_mid_gap_eV": 1.35, "growth_for_these_energies": {"favours_the_defect": "most", "chemical_potentials_from_elements_at_0_K_eV": {"H": -0.71}, "in_equilibrium_with": ["H₂ gas at 1000 K and 1 bar"]}}, "ground_state": {"method": "r²SCAN", "program": "our DFT code", "energy_above_hull_meV_per_atom": 0, "magnetic_order_without_4f_moments": "none"}, "notes_on_the_results": {"notes": ["The formation energies and levels are from single points in our DFT code with r²SCAN, at the same k-point, on the structures that VASP relaxed: the perfect cell's and the defect's at charges of +1, 0 and −1. The elements' energies are our DFT code's too, as the chemical potentials are. The structures, the spins and the orbitals that decide which states count are VASP's. So are r²SCAN's own gap and band edges above. Our DFT code holds the 4f electrons of Sm in the core too, with an f projector that was set by agreement with VASP.", "The level (+1/−1) takes more than one electron at once (negative U), and there the charge 0 lies 1.09 eV higher.", "At a charge of +1, it has 1 O at 0.98 Å. At a charge of −1, it has 6 O at 2.52 Å, 2 F at 2.58 Å and 6 Sm at 2.59 Å.", "With the Fermi level at the valence-band top, the formation energy is 2.97 eV at a charge of 0. By these runs that charge is never stable.", "H₂ is taken as no richer than at 1000 K and 1 bar, and all else is at 0 K. Steam and hydrogen's other gaseous compounds are counted only as solids at 0 K, so in a crystal that hydrogen reduces easily the true formation energy is higher. With the Fermi level less than 1.77 eV above the valence-band top, or less than 0.70 eV below the conduction-band bottom, its energy is below zero, so it would form until it had pushed the Fermi level back."]}, "run_times": {"this_property": ["Our DFT code, r²SCAN single point (6 atoms, 108 k-points): 3 s on 4 vCPUs (Intel Xeon 6975P-C).", "Our DFT code, HSE06 single point with band energies (6 atoms, 64 k-points, bands at 2 k-points): 18 s on 16 vCPUs (Intel Xeon).", "Our DFT code, r²SCAN single point with band energies (6 atoms, 256 k-points, bands at 4 k-points): 9 s on 4 vCPUs (Intel Xeon Platinum 8259CL).", "Our DFT code, r²SCAN DFPT Γ-point phonons, permittivity and Born charges with their ground state (6 atoms, 108 k-points): 70 s on 4 vCPUs (AMD EPYC).", "pydefect, finite-size charge corrections, 11 runs: 2 to 3 s each on 4 vCPUs (AMD EPYC), summing to 27 s.", "Our DFT code, r²SCAN single point, 4 runs (1 k-point): from 9 s (66 atoms) to 36 s (67 atoms, spin-polarised) on 16 vCPUs (Intel Xeon), summing to 87 s.", "Its runs, timed or not, include those on the perfect crystal, and any on an element, but not those behind its hull of competing phases."]}}